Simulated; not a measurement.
{"title": "Mo dissolved in Ta₂N", "series": ["Guests in Ta₂N, between the sites", "Guests in Ta₂N, on the Ta site", "Mo in conducting nitrides, between the sites", "Mo in conducting nitrides, on a metal's site"], "method": "Plane-wave PAW DFT in our DFT code, in a neutral periodic cell of the ideal crystal, of fixed size, at 0 K, with no zero-point energy or spin–orbit coupling. The learned potential PET-OMat-S 1.0 proposed starting structures, and gives none of the values. r²SCAN relaxed them with quicker settings: a 2×2×2 k-mesh, a smearing of 0.2 eV, coarser grids, larger cores for a host's late metals, and plane waves that fade out around 390 eV. r²SCAN's energies are single points at those structures, on a 6×6×6 mesh (interpolated from a coarser one) with that cutoff at 510 eV and a search for lower electronic and magnetic states, and are extrapolated from a smearing of 0.1 eV to none. PBEsol, RPBE and optB86b-vdW gave single points on the coarse mesh, with spin only where r²SCAN has moments and with those structures stretched to each one's own lattice, and take r²SCAN's correction for the mesh. Tantalum has 13 valence electrons.", "definitions": "A solution energy is that of putting one guest atom in the crystal, and is positive where that costs energy. The guest comes from body-centred cubic Mo. A removed host atom goes to a reservoir at either of two limits. Each is where the host meets that pure element (body-centred cubic Ta; N₂ gas) or, if that comes first, where the other element's vacancies cost nothing. Each method has its own limits, which are named as in r²SCAN. These are outer bounds, which ignore antisites, the host's other compounds and any that the guest would form. A relaxation volume is by how much the defect would swell the crystal at a fixed shape (which the bulk modulus also assumes), from the cell's pressure. The strain energy is roughly what that swelling would take off the solution energy, and hasn't been taken off. A route's highest saddle includes the making of any vacancy, and so is its activation energy in equilibrium, along its easiest direction. Routes and sites that aren't listed aren't compared, and may be lower.", "known_errors": "These solution energies haven't been checked against measurements. Interstitials' barriers in compounds haven't been checked against measurements. In compounds, activation energies were on average 51% off the measured ones, and 9 of 10 were too high. That misses our mark for the values. In tests, a final mesh 1.6 times as dense moved 9 solution energies by 0.03 eV on average (0.9% of their size, and 0.06 eV at most). Cells of twice the size moved 15 solution energies by 0.05 eV on average (1.4% of their size, and 0.19 eV at most). VASP in our DFT code's place moved 9 solution energies by 0.01 eV on average (0.3% of their size, and 0.03 eV at most).", "host": {"name": "Ta₂N", "structure": "ε-Fe₂N type, a hexagonal metal with half its octahedral holes filled", "space_group": "P-31m (162)", "r²SCAN lattice constants, Å": [5.29, 5.29, 4.931], "r²SCAN bulk modulus, GPa": 298, "supercell": "108 sites, at least 11.67 Å from their images", "formation energy, eV per atom": {"r²SCAN": -1.03, "PBEsol": -1.06, "RPBE": -0.78, "optB86b-vdW": -1.03}, "r²SCAN mean Bader charges, e": {"Ta": 0.93, "N": -1.86}, "r²SCAN chemical potentials, in eV from the pure elements'": {"Ta-rich": {"Ta": 0.0, "N": -3.09}, "N-rich": {"Ta": -1.54, "N": 0.0}}}, "sites": {"on the Ta site": {"solution energy, eV": {"against pure Ta": {"r²SCAN": 1.07, "PBEsol": 0.97, "RPBE": 0.95, "optB86b-vdW": 0.97}, "Ta-rich": {"r²SCAN": 1.07, "PBEsol": 0.97, "RPBE": 0.95, "optB86b-vdW": 0.97}, "N-rich": {"r²SCAN": -0.47, "PBEsol": -0.61, "RPBE": -0.22, "optB86b-vdW": -0.58}}, "agreement": "r²SCAN, PBEsol, RPBE and optB86b-vdW put its value against pure Ta from 0.95 to 1.07 eV, a spread of 11% of r²SCAN's value.", "in r²SCAN": {"guest's nearest atoms' distances, Å": {"N": [2.1, 2.17, 2.17]}, "guest's Bader charge, e": 0.37, "guest's Bader volume, Å³": 15.9, "guest's moment, μB": 0.0, "relaxation volume, Å³": -1.6, "those distances in the perfect crystal, Å": {"N": [2.14, 2.16, 2.16]}, "guest's distance from the site, Å": 0.06, "largest move of a host atom, Å": 0.03, "strain energy of the fixed cell, eV": 0.0, "atoms around the guest (x y z from it, Å)": "N 1.70 0.00 1.24; N -0.92 1.53 -1.23; N -0.92 -1.53 -1.23; Ta 2.58 1.51 0.02; Ta 2.58 -1.51 0.02; Ta 0.81 1.52 2.45; Ta 0.81 -1.52 2.45; Ta 0.82 1.52 -2.47; Ta 0.82 -1.52 -2.47; Ta -0.06 3.03 0.04; Ta -0.06 -3.03 0.04; Ta -1.82 0.00 -2.46; Ta -1.82 0.00 2.48; Ta -2.68 -1.52 0.02; Ta -2.68 1.52 0.02"}}, "added, as an interstitial": {"solution energy, eV": {"r²SCAN": 7.23, "PBEsol": 7.22, "RPBE": 6.99, "optB86b-vdW": 7.0}, "agreement": "r²SCAN, PBEsol, RPBE and optB86b-vdW put it from 6.99 to 7.23 eV, a spread of 3% of r²SCAN's value.", "in r²SCAN": {"form": "The guest lies off the sites, 1.18 Å from the nearest. Empty or shared sites: N (1.2 Å from the guest), Ta (1.5 Å from the guest). An atom of Ta (2.2 Å from the guest) lies off the sites, 2.09 Å from an atom of N. An atom of N (3.5 Å from the guest) lies off the sites, 2.14 Å from an atom of Ta.", "guest's nearest atoms' distances, Å": {"Ta": [2.24, 2.32, 2.43, 2.81, 2.85]}, "guest's Bader charge, e": -0.88, "guest's Bader volume, Å³": 17.7, "guest's moment, μB": 0.0, "relaxation volume, Å³": 20.8, "atoms around the guest (x y z from it, Å)": "Ta -0.72 -2.09 -0.37; Ta -0.72 2.20 0.06; Ta 2.37 0.46 -0.27; Ta -1.56 0.25 2.33; Ta 1.05 -1.36 2.27; Ta -1.53 0.16 -2.50; Ta 1.12 1.70 2.28; Ta 1.11 -1.33 -2.53; N -2.48 -1.42 -1.36; Ta 1.07 1.71 -2.50; Ta -3.24 0.17 -0.11; N 0.25 -3.05 1.21; N -2.50 1.79 1.17; N 2.89 -1.33 -1.32", "strain energy of the fixed cell, eV": 0.28}}}, "compared": {"Ta-rich": {"lowest of these sites": {"r²SCAN": "Ta site", "PBEsol": "Ta site", "RPBE": "Ta site", "optB86b-vdW": "Ta site"}, "each route's highest saddle over the guest on its lowest site, eV": {"as an interstitial": {"r²SCAN": 8.19, "PBEsol": 8.14, "RPBE": 7.86, "optB86b-vdW": 7.9}, "by Ta vacancies": {"r²SCAN": 5.94, "PBEsol": 6.21, "RPBE": 5.45, "optB86b-vdW": 5.99}}, "lowest of these routes": {"r²SCAN": "by Ta vacancies", "PBEsol": "by Ta vacancies", "RPBE": "by Ta vacancies", "optB86b-vdW": "by Ta vacancies"}}, "N-rich": {"lowest of these sites": {"r²SCAN": "Ta site", "PBEsol": "Ta site", "RPBE": "Ta site", "optB86b-vdW": "Ta site"}, "each route's highest saddle over the guest on its lowest site, eV": {"as an interstitial": {"r²SCAN": 9.74, "PBEsol": 9.73, "RPBE": 9.03, "optB86b-vdW": 9.44}, "by Ta vacancies": {"r²SCAN": 4.4, "PBEsol": 4.63, "RPBE": 4.28, "optB86b-vdW": 4.44}}, "lowest of these routes": {"r²SCAN": "by Ta vacancies", "PBEsol": "by Ta vacancies", "RPBE": "by Ta vacancies", "optB86b-vdW": "by Ta vacancies"}}}, "run_times": ["r²SCAN relaxation of the perfect supercell, in our DFT code (108 atoms): 62 s on 16 vCPUs (AMD EPYC).", "r²SCAN single points at the full cutoff, on the fine mesh with a search for lower electronic states, and on the coarse mesh, in our DFT code, 6 runs (108 to 109 atoms): 356 to 795 s each on 32 vCPUs (AMD EPYC, Intel Xeon).", "single points in PBEsol, RPBE, optB86b-vdW, in our DFT code, 2 runs (108 atoms): 112 to 225 s each on 8 vCPUs (AMD EPYC).", "relaxations of a reference crystal or molecule in each functional, in our DFT code, 8 runs (1 to 9 atoms): 5 to 60 s each on 8 vCPUs (AMD EPYC).", "a search for single sites' forms with the learned potential PET-OMat-S 1.0, which only proposes structures (108 atoms): 66 s on 4 vCPUs (AMD EPYC).", "r²SCAN relaxations of one site, in our DFT code (108 atoms): 331 s on 8 vCPUs (AMD EPYC).", "a search for forms and paths with the learned potential PET-OMat-S 1.0, which only proposes structures, 2 runs (109 atoms): 1,058 to 1,244 s each on 8 vCPUs (AMD EPYC).", "a stretch of the search for the lowest path, which is many r²SCAN relaxations and elastic bands, in our DFT code, 7 runs (109 atoms): 2,120 to 3,969 s each on 16 vCPUs (AMD EPYC, Intel Xeon).", "r²SCAN single points at the full cutoff, on the fine mesh with a search for lower electronic states, and on the coarse mesh, in our DFT code (109 atoms): 34 s on one H100.", "single points in PBEsol, RPBE, optB86b-vdW, in our DFT code (109 atoms): 30 s on one H100.", "single points in HSE06, in our DFT code (109 atoms): 58 s on one H100."]}